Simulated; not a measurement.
{"formula": "LaCo2Cu", "space_group": "Pmmn", "property": "Bader charges", "method": {"name": "r²SCAN, with Bader's analysis of the density", "program": "our DFT code", "known_error": "In our tests on over 100 crystals, our DFT code's and VASP's mean charges of an element differed by 0.01 e in the median, and by about 0.3 e at most, in perchlorates, where our DFT code's match a calculation with all the electrons."}, "notes": ["A Bader charge is not an oxidation state: in a salt it's usually smaller, and in an alloy it also counts how the atoms share the space.", "Our own script averages the atoms' charges, and gives any maximum of the density on a bond between two like atoms of a non-metal or metalloid to those atoms.", "Electrons between the atoms, as in an electride, count as an atom's unless the density has a maximum there.", "The remaining notes are on the crystal's structure and ground state.", "r²SCAN puts the magnetic metals Cr, Fe and Co too low in energy beside many of their compounds, so one that has been made can seem unstable, most of all where that element is among its competing phases.", "r²SCAN can give a metal moments that are too large, or that the real one lacks, and can choose the wrong order."], "values": {"mean_charges_e": {"La": 1.33, "Co": -0.41, "Cu": -0.52}, "mean_basin_volumes_Å3": {"La": 24.2, "Co": 15.8, "Cu": 17.0}}, "structure": {"origin_choice": 2, "cell": {"a": 4.123, "b": 6.532, "c": 5.401}, "sites": [["La", "2a", 0.25, 0.25, 0.1108], ["Co", "4e", 0.25, 0.0689, 0.5726], ["Cu", "2b", 0.25, 0.75, 0.3421]], "relaxed_in": "r²SCAN", "starting_structure": "a calculated one from the Alexandria database"}, "ground_state": {"method": "r²SCAN", "program": "our DFT code", "energy_above_hull_meV_per_atom": 121, "magnetic_order": "antiferromagnetic"}, "run_times": {"this_property": ["Our DFT code, r²SCAN single point with Bader charges (16 atoms, 288 k-points, spin-polarised): 59 s on 16 vCPUs (Intel Xeon)."]}}